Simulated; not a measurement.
{"formula": "Ti6CuAl5", "space_group": "Cmmm", "property": "magnetic ordering temperature, exchange couplings and magnons", "method": {"name": "r²SCAN linear response, with a classical Monte Carlo", "program": "The DFT code and UppASD 6.0.2"}, "notes": ["The spins are turned slightly, with all the electrons free to relax, and the energy is mapped on E = −Σ J e·e over pairs of unit vectors, so a positive J favours parallel spins.", "The model leaves out anisotropy, which can hold a collinear order against a small gain.", "The Curie–Weiss temperature is much rougher than an ordering temperature, and can have the wrong sign where couplings compete.", "A coupling's neighbours are the number of such pairs that an atom of its first site has, on average.", "An element's sites are numbered as they come in the structure.", "The remaining notes are on the crystal's structure and ground state.", "r²SCAN can give a metal moments that are too large, or that the real one lacks, and can choose the wrong order."], "caution": "Some of these results are doubtful; see the notes after them.", "values": {"neel_temperature_K": null, "mean_field_temperature_K": null, "curie_weiss_temperature_K": 235, "model_keeps_the_order": false, "magnon_bandwidth_meV": null, "mean_spins_with_what_they_induce_μB": {"Ti1": 1.03, "Ti2": 0.99}, "chief_couplings": [{"pair": "Ti1–Ti2", "distance_Å": 2.77, "neighbours": 4, "spins": "parallel", "J_meV": 27.9}, {"pair": "Ti1–Ti2", "distance_Å": 3.92, "neighbours": 2, "spins": "parallel", "J_meV": -4.5}, {"pair": "Ti1–Ti2", "distance_Å": 5.01, "neighbours": 4, "spins": "opposed", "J_meV": 4.9}, {"pair": "Ti2–Ti2", "distance_Å": 2.78, "neighbours": 2, "spins": "parallel", "J_meV": 22.9}, {"pair": "Ti2–Ti2", "distance_Å": 3.91, "neighbours": 1, "spins": "parallel", "J_meV": -7.0}, {"pair": "Ti2–Ti2", "distance_Å": 3.93, "neighbours": 2, "spins": "parallel", "J_meV": -5.2}, {"pair": "Ti2–Ti2", "distance_Å": 4.02, "neighbours": 1, "spins": "opposed", "J_meV": -9.5}, {"pair": "Ti1–Ti1", "distance_Å": 3.93, "neighbours": 2, "spins": "parallel", "J_meV": -5.8}, {"pair": "Ti1–Ti1", "distance_Å": 4.1, "neighbours": 1, "spins": "opposed", "J_meV": -11.1}]}, "structure": {"cell": {"a": 3.935, "b": 11.742, "c": 8.264}, "sites": [["Ti", "4k", 0, 0, 0.2522], ["Ti", "8n", 0, 0.3337, 0.2434], ["Cu", "2b", 0.5, 0, 0], ["Al", "2c", 0.5, 0, 0.5], ["Al", "4i", 0, 0.1584, 0], ["Al", "4j", 0, 0.1675, 0.5]], "relaxed_in": "r²SCAN", "starting_structure": "a calculated one from the Alexandria database"}, "ground_state": {"method": "r²SCAN", "program": "dft", "energy_above_hull_meV_per_atom": 12, "magnetic_order": "antiferromagnetic"}, "notes_on_the_results": {"notes": ["In this calculation it is a metal.", "All of one atom's couplings add up to: Ti1 +81.7, Ti2 +71.2 meV. In such a sum each counts as positive where it favours this order. The model fades them out between 12 and 24 Å, and each sum is of the faded ones, though the chief couplings are given whole. In the model, parallel spins lie 6.9 meV per spin above this order, with the structure held.", "Cooled in UppASD, the model ends in a spiral or canted state, 0.47 meV per spin below this order. That gain is 1.2% of the cooled state's energy. In that state the Ti1–Ti2 pairs at 2.77 Å that are parallel in this order have a mean cosine of +0.76, and the Ti2–Ti2 pairs at 2.78 Å that are parallel in this order have a mean cosine of +0.74.", "In a classical Monte Carlo (UppASD) the cooled state orders at 113 K, against 294 K in mean field. Since that state isn't the collinear order that was calculated, neither of its temperatures is given as a value. Couplings from small turns may not hold so far from the calculated order, so they suggest only that turning some spins would lower it. Moments this small change their size as they turn, which the model leaves out, so the temperatures may be wrong by a factor of two or more.", "The response is on a k-mesh of 648 points, with a smearing of 0.1 eV.", "A metal's distant couplings converge slowly. In our test on 142 metals of up to 16 atoms, by the force theorem, a k-mesh 1.5 times as fine, with the couplings faded out by 36 Å, changed the mean-field temperature by a median 1%. It changed those stiffnesses and magnon speeds that we would give as values by a median 3%, and one in ten by over 14%, and it reversed the order's stability against small turns in 9 of the metals."]}, "run_times": {"this_property": ["r²SCAN single point (12 atoms, 96 k-points, spin-polarised, light settings): 26 s on 4 vCPUs (AMD EPYC).", "r²SCAN single point with exchange couplings (12 atoms, 648 k-points, spin-polarised): 32 min on 16 vCPUs (Intel Xeon).", "UppASD, classical Heisenberg Monte Carlo temperature scan with the model's ground state (6 spins and 5,514 couplings per cell, supercells of some thousands of spins): 11 min on 4 vCPUs (AMD EPYC).", "Together these used 9.2 vCPU-hours."]}}